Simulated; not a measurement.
{"formula": "RbFeBr4", "space_group": "P2_1/m", "property": "magnetic ground state among collinear orders", "method": {"name": "r²SCAN+U+rVV10 (U = 2.5 eV on Fe)", "program": "dft", "known_error": "On oxides and halides with a U in our tests, it told rightly whether a magnet has a net moment or is an antiferromagnet in 158 of 184, missed measured ordered moments by 0.3 μB on average, and gave an order to 10 of 11 that really have none. Its competing phases and elements may have used any of our builds. Put on one zero, their energies agreed within 0.13 meV per atom in nine of ten, but about one magnetic run in fifty ended in another state."}, "notes": ["The moments are spins alone, and a site's is that within a sphere whose radius is about 0.4 of its atom's shortest bond.", "A label such as Br1 counts that element's sites, in the structure's order.", "In our tests on five chlorides and bromides, the gap in r²SCAN with a U was up to 1.5 eV too narrow."], "caution": "Some of these results are doubtful; see the notes after them.", "values": {"magnetic_order": "antiferromagnetic", "kind_of_order_is_decided_in_this_method": true, "net_moment_μB_per_formula_unit": 0.0, "site_moments_μB": {"Fe": [3.9, -3.9], "Br1": [0.12, -0.12], "Br2": [0.13, -0.13], "Br3": [0.13, -0.13]}, "list_of_orders": [{"order": "the ground state's order (spins opposed in all of the Fe–Fe pairs at 5.79 Å, all at 6.49 Å, none at 6.68 Å and none at 6.74 Å)", "energy_meV_per_magnetic_atom": -6.9}, {"order": "spins opposed in none of the Fe–Fe pairs at 5.79 Å, all at 6.49 Å, none at 6.68 Å and all at 6.74 Å", "energy_meV_per_magnetic_atom": -5.9}, {"order": "spins opposed in half of the Fe–Fe pairs at 5.79 Å, half at 6.49 Å, none at 6.68 Å and none at 6.74 Å", "energy_meV_per_magnetic_atom": -3.5}, {"order": "spins opposed in all of the Fe–Fe pairs at 5.79 Å, all at 6.49 Å, all at 6.68 Å and none at 6.74 Å", "energy_meV_per_magnetic_atom": -3.2}, {"order": "parallel spins", "energy_meV_per_magnetic_atom": 0}]}, "structure": {"cell": {"a": 6.681, "b": 9.994, "c": 6.736, "beta": 99.4}, "sites": [["Rb", "2e", 0.0801, 0.25, 0.217], ["Fe", "2e", 0.5763, 0.25, 0.7162], ["Br", "2e", 0.2257, 0.25, 0.734], ["Br", "2e", 0.6098, 0.25, 0.3738], ["Br", "4f", 0.267, 0.5611, 0.1181]], "relaxed_in": "r²SCAN+U+rVV10 (U = 2.5 eV on Fe)", "starting_structure": "a calculated one from the Alexandria database"}, "ground_state": {"method": "r²SCAN+U+rVV10", "program": "dft", "energy_above_hull_meV_per_atom": 24}, "notes_on_the_results": {"notes": ["By their coarse meshes of k-points, the list's energies can be several meV off.", "The crystal's relaxation moved far from the starting structure.", "Another structure of this formula, one from our own calculations in space group P2_1/c, lies 15 meV per atom below the crystal.", "Spins are opposed in all of the Fe–Fe pairs at 5.79 Å and in all at 6.47 Å. The spins form alternating (010) layers, 5.0 Å apart.", "This is the lowest state found from 18 collinear starts. The list's distances and energies, per Fe, are from rougher runs with fewer k-points, on the structure relaxed from parallel spins. With the two compared states relaxed and with the full k-points, this state lies 7.1 meV per Fe below parallel spins. The list leaves out further states, from −3.2 up."]}}